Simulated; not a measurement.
{"formula": "C10H8Cl2O3", "space_group": "Cc", "property": "refractive index and optical absorption", "method": {"name": "r²SCAN+rVV10 by independent particles, moved to HSE06's gap, without excitons, local fields, phonons or spin–orbit coupling", "program": "dft", "known_error": "In our tests on three crystals of molecules or rare-gas atoms the refractive index was 6 to 9% too high, partly because their relaxed cells are denser than the measured ones."}, "notes": ["Local fields, which are strong in a molecule or a molecular ion, would lower the index most along its bonds, and can halve the birefringence, though they hardly changed a carbonate's.", "The onsets rest on HSE06's gap, which is too narrow in such crystals, and leave out excitons, which lower a real edge and so take back much of that error, or reverse it. In our two tests, that gap lay 0.3 and 0.4 eV above the measured edge of absorption.", "The remaining notes are on the crystal's structure and ground state.", "In a crystal of molecules, the gap in r²SCAN+rVV10 was typically 35 to 45% narrower than by G₀W₀ in our tests."], "structure": {"cell": {"a": 15.704, "b": 3.646, "c": 17.952, "beta": 108.72}, "sites": [["C", "4a", 0, 0.0231, 0], ["C", "4a", 0.0381, 0.0786, 0.9413], ["C", "4a", 0.0521, 0.0928, 0.0773], ["C", "4a", 0.1272, 0.1954, 0.9576], ["C", "4a", 0.1399, 0.2165, 0.0963], ["C", "4a", 0.1613, 0.2441, 0.891], ["C", "4a", 0.1768, 0.2649, 0.0364], ["C", "4a", 0.2446, 0.138, 0.8907], ["C", "4a", 0.2697, 0.1976, 0.8217], ["C", "4a", 0.3798, 0.1415, 0.7597], ["H", "4a", -0.0013, 0.025, 0.8808], ["H", "4a", 0.1317, 0.4056, 0.7868], ["H", "4a", 0.1787, 0.2801, 0.1564], ["H", "4a", 0.2907, 0.0032, 0.941], ["H", "4a", 0.3342, -0.006, 0.2082], ["H", "4a", 0.3795, 0.4342, 0.7478], ["H", "4a", 0.4475, 0.0315, 0.7746], ["H", "4a", 0.4315, 0.4263, 0.986], ["O", "4a", 0.1014, 0.3924, 0.8282], ["O", "4a", 0.2212, 0.3486, 0.761], ["O", "4a", 0.3523, 0.0771, 0.8278], ["Cl", "4a", 0.0078, 0.0263, 0.153], ["Cl", "4a", 0.286, 0.4311, 0.0646]], "relaxed_in": "r²SCAN+rVV10", "starting_structure": "a measured one from the Crystallography Open Database"}, "values": {"refractive_index_at_long_wavelengths": 1.81, "electronic_permittivity": 3.27, "refractive_index_at_589_nm": 1.87, "refractive_index_at_589_nm_by_polarisation": {"along b": 1.58, "at 49° from c": 1.84, "at 31° from a": 2.14}, "birefringence_at_long_wavelengths": 0.463, "birefringence_at_589_nm": 0.557, "abbe_number": 16, "onset_of_direct_absorption_at_1_per_μm_eV": 4.06, "onset_above_band_gap_eV": 0.34, "onset_of_direct_absorption_at_10_per_μm_eV": 4.08, "direct_absorption_at_589_nm_per_μm": 0, "efficiency_of_an_ideal_solar_cell_0.5_μm_thick_by_direct_absorption_percent": 0.0}, "ground_state": {"method": "r²SCAN+rVV10", "program": "dft", "energy_above_hull_meV_per_atom": 261, "magnetic_order": "none"}, "notes_on_the_results": {"notes": ["Every transition is moved up by 0.76 eV, which makes the least direct gap 4.06 eV, as in HSE06. The band gap in HSE06 is 3.72 eV, and without phonons nothing is absorbed between the two.", "The transition across r²SCAN+rVV10's least direct gap, at Γ, is allowed: its Kane energy 2|p|²/m is 1.64 eV, as a mean over polarisations. That is summed over the 2 transitions within about 0.03 eV of the lowest. Another strong transition lies only 0.06 eV higher, and isn't counted.", "Some polarisation reaches 1 per μm at 4.06 eV, and at 4.21 eV all of them do, a spread of 0.15 eV. The first polarisation lies at 34° from c and the last at 53° from a, 89° apart.", "Up to 11 eV, the mean ε₂, smoothed by 0.1 eV, has 5 peaks, of which the lowest in energy and the most prominent are 7.2 at 4.2 eV, 2.8 at 4.9 eV, 3.5 at 5.9 eV and 1.5 at 8.0 eV.", "The remaining notes are on the crystal's structure and ground state.", "Its volume ends 7% smaller than in the measured structure from which it began. The calculation leaves out thermal and zero-point expansion."]}, "run_times": {"this_property": ["HSE06 single point with band energies (46 atoms, 40 k-points, bands at 4 k-points): 44 s on 32 vCPUs (AMD EPYC).", "r²SCAN+rVV10 single point with independent-particle optics (46 atoms, 48 k-points, 195 bands, k·p interpolation between the k-points): 34 s on 16 vCPUs (AMD EPYC).", "r²SCAN+rVV10 single point with independent-particle optics (46 atoms, 48 k-points, 1 k-point for the optics, 66 empty bands): 54 s on 16 vCPUs (AMD EPYC).", "Together these used 47 vCPU-minutes."]}}